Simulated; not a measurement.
{"formula": "Tl2HgThBr6", "space_group": "R3", "property": "spin–orbit splittings at the band edges", "method": {"name": "r²SCAN with spin–orbit coupling", "program": "dft", "known_error": "In our tests on 11 semiconductors with no atom heavier than tellurium, r²SCAN's split-off energies were typically 5% under the measured ones (in Carrier and Wei, arXiv:cond-mat/0403409), while its gaps are usually too narrow, and its spin splittings have had only one test against measurement (Sakano et al., arXiv:1205.3005)."}, "notes": ["The bands, and so the gap, were made self-consistent with spin–orbit coupling, with no atom moved.", "Coordinates of k are in the reciprocal axes of the conventional cell.", "The remaining notes are on the crystal's structure and ground state.", "Without spin–orbit coupling, the gap in r²SCAN+rVV10 of a halide of Tl or Pb is typically about 10% too narrow.", "With spin–orbit coupling a gap in r²SCAN+rVV10 is usually too narrow, so it needn't be nearer the real one than the gap without."], "caution": "The crystal's structure or ground state is in some doubt; see the notes after the results.", "values": {"r²SCAN_gap_without_the_coupling_eV": 3.57, "r²SCAN_gap_with_the_coupling_eV": 3.27, "valence_top_at": "near k = (0, 0, 0.25)", "conduction_bottom_at": "near k = (0.25, 0.15, 1.48)", "valence_spin_splitting_meV": 46, "valence_spin_splitting_coefficient_α_eV_Å": 0.39, "conduction_spin_splitting_meV": 170}, "structure": {"cell": {"a": 7.743, "c": 23.681}, "sites": [["Tl", "3a", 0, 0, 0], ["Tl", "3a", 0, 0, 0.4675], ["Hg", "3a", 0, 0, 0.145], ["Th", "3a", 0, 0, 0.6399], ["Br", "9b", 0.007, 0.4052, 0.2368], ["Br", "9b", 0.0748, 0.7346, 0.3761]], "relaxed_in": "r²SCAN+rVV10", "starting_structure": "a calculated one from the Alexandria database"}, "ground_state": {"method": "r²SCAN+rVV10", "program": "dft", "energy_above_hull_meV_per_atom": 109, "magnetic_order": "none"}, "notes_on_the_results": {"notes": ["Without the coupling, neither edge is a threefold level that lies clear of the other bands, so no split-off energy is given.", "Spins at the valence edge: the band's two branches lie 46 meV apart. The edge lies 0.066 Å⁻¹ from Γ, where time reversal makes them meet, and 17 meV higher than the band there. Near Γ they part by 2αk, with a linear coefficient α of 0.39 eV Å along [0 0 1] and 0.08 across it. The spins keep mostly to one axis, along [0 0 1]. Their component along it makes up 93% of their squared length, with each direction of k weighted by its splitting squared. Rashba's pattern makes up 1% of the spins' squared length, with the same weights.", "Spins at the conduction edge: the band's two branches lie 170 meV apart. The edge is a valley away from the k-points at which time reversal makes them meet, so it has no linear coefficient. Of such points the band comes nearest to the edge at the zone-boundary point k = (0, 0.5, 1), 101 meV higher, near which its branches part by 2αk, with α of 0.64 eV Å roughly along [1 3 −1], 0.39 roughly along [3 1 0], and next to nothing at right angles to both.", "The remaining notes are on the crystal's structure and ground state.", "The crystal's relaxation moved far from the starting structure."]}, "run_times": {"this_property": ["r²SCAN single point, 2 runs (10 atoms): 12 s (25 k-points) and 28 s (100 k-points) on 4 vCPUs (Intel Xeon).", "r²SCAN single point with band energies (10 atoms, 25 k-points, bands at 53 k-points): 14 s on 16 vCPUs (Intel Xeon).", "r²SCAN single point with band energies, 2 runs (10 atoms, 25 k-points): 24 s (bands at 21 k-points) and 31 s (bands at 25 k-points) on 4 vCPUs (Intel Xeon).", "r²SCAN+SOC single point with band energies (10 atoms, 25 k-points, with a search for the band edges over many further k-points): 63 s on 16 vCPUs (Intel Xeon).", "Together these used 27 vCPU-minutes."]}}